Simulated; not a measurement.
{"fragment": "Mo(PF3)4", "formula": "MoP4F12", "face": "Mo₃Si(110)", "about": "Part of a network of reactions for the thermal atomic layer deposition of Mo3Si on itself. The slab was cut from the crystal at rev-vdW-DF2's lattice (a = 4.891 Å), and is 6.7 Å thick, with its lowest 44% of atoms held and Si outermost. In rev-vdW-DF2 it had the lowest surface energy of 15 endings of 5 low-index faces that aren't polar, each in its smallest cell, at chemical potentials midway between those of the film's equilibria with its two neighbouring solids. In rev-vdW-DF2's tests of this slab with Cl, CO and an adatom, a finer k-mesh than the energies' moved an energy of adsorption by up to 0.008 eV (0.5%), a wider cell (where the site was the same) by 0.005 eV (0.3%), and more held layers by 0.05 eV (3.1%), where the percentages are of those energies' mean size.", "method": "Plane-wave PAW DFT. rev-vdW-DF2 made the structures and vibrations, from starts that learned potentials proposed, and r²SCAN+rVV10, optB88-vdW and RPBE are single points on those structures. optB88-vdW is close kin to rev-vdW-DF2, so their agreement shows little, and RPBE has no dispersion, so it binds large fragments too weakly. A star marks what is adsorbed. Each fragment is alone in its cell on a clean face, where a film that grows is crowded and rough. Energies are electronic, with no zero-point energy unless they say so. The slab is Mo72Si36, with its lowest 48 atoms held, in a cell of 2.03 nm² by 25 Å, with a dipole correction. Its k-mesh is 2×2 shifted for structures and 2×2 shifted for energies, which are extrapolated from a Gaussian smearing of 0.2 eV. Each energy had a search for lower electronic states. rev-vdW-DF2's also tested for a magnet, and the other methods have spin only where it found one. Free molecules and solids were relaxed in rev-vdW-DF2 too, in cells and meshes of their own, and each method has one cutoff for them and the slab. Atoms count as bonded within 1.22 times the sum of their covalent radii plus 0.1 Å, and hollows of different stacking aren't told apart. Wavenumbers are with the slab held still, so by the reduced mass the stretch of a bond to one of its atoms is too low, by up to about half where that atom is much the lighter.", "search": "The learned potential PET-MAD relaxed 112 starts, which were made by docking it at random sites. It then tried 96 changes to the lowest. Another learned potential relaxed 144 more starts. DFT relaxed 3 of the proposed structures.", "known_errors": ["Against 9 binding energies of H, O and small molecules on Ru, Rh and Ir, derived from measurements, the mean absolute error was 0.33 eV (29% of the mean size) in rev-vdW-DF2, 0.49 (43%) in r²SCAN+rVV10, 0.33 (29%) in optB88-vdW and 0.29 (25%) in RPBE. In rev-vdW-DF2, all of them were too strong. RPBE's error is mostly that of NH₃ and two alkanes, which it binds too weakly or not at all. In rev-vdW-DF2, 7 differences between them of over 0.2 eV (0.61 on average) were 25% off, and 100% had the right sign. So rev-vdW-DF2 missed our pass mark (0.2 eV and 25%, with differences under 50% off and 85% right in sign). Trends between faces are barely tested. No measured case had a halogen, a precursor or a large ligand, or was on Mo or a compound.", "In all 26 whole reactions that were checked against tabulated enthalpies (of metal halides, carbonyls and RuO₄), all four methods put the way from the gaseous precursor to the film too far uphill, by a mean 1.6 to 1.9 eV a molecule (47% to 57% of the mean size). Their spread doesn't show this error, and how it's shared among the steps is unknown.", "A random 75 early fragments were searched again, about three times as hard and from another seed. In rev-vdW-DF2 that found a state over 0.1 eV lower (3% of a mean formation energy) in 6 of them, by at most 0.8 eV. The larger ones among them had had about 50 to 65 starts on PET-MAD, where later ones have 112."], "first_starts_that_became_something_else_on_PET-MAD": {"Mo(PF2)(PF3)3* + F*": 14, "Mo(PF2)2(PF3)2* + 2 F*": 11, "Mo(PF2)2F(PF3)2* + F*": 11, "Mo(PF2)F(PF3)3*": 9, "others": 35}, "formation_energy_eV": {"reaction": "Mo(solid) + 12 HF(g) + 4 PH3(g) → Mo(PF3)4* + 12 H2(g)", "rev-vdW-DF2": -9.08, "r²SCAN+rVV10": -10.17, "optB88-vdW": -9.76, "RPBE": -5.28, "range": "4.89 eV, 57% of their mean size (1.09 eV without RPBE)", "signs": "agree"}, "in_rev-vdW-DF2": {"bonded": "Mo to 2 Mo and 2 Si", "bonds_to_the_slab_Å": {"Mo1–Si(s)": [2.73, 2.73], "Mo1–Mo(s)": [2.97, 2.97]}, "own_bonds_Å": {"Mo1–P3": 2.36, "F2–P3": 1.59, "P3–F4": 1.59, "P3–F5": 1.58, "Mo1–P7": 2.34, "F6–P7": 1.59, "P7–F8": 1.58, "P7–F9": 1.59, "Mo1–P11": 2.34, "F10–P11": 1.58, "P11–F12": 1.59, "P11–F13": 1.58, "Mo1–P15": 2.36, "F14–P15": 1.59, "P15–F16": 1.58, "P15–F17": 1.59}, "bader_charge_e": -0.34, "bader_charges_e": {"Mo1": 0.51, "F2": -0.79, "P3": 2.19, "F4": -0.81, "F5": -0.81, "F6": -0.8, "P7": 2.18, "F8": -0.79, "F9": -0.81, "F10": -0.8, "P11": 2.19, "F12": -0.81, "F13": -0.79, "F14": -0.81, "P15": 2.19, "F16": -0.81, "F17": -0.79}, "work_function_eV": {"clean": 4.7, "with_it": 5.16}, "d_band_centre_of_the_bonded_atoms_when_clean_eV": -0.28, "largest_move_of_a_slab_atom_Å": 0.08, "wavenumbers_cm-1": "20 30 37 39 59 61 67 77 78 78 82 106 112 117 123 178 182 193 194 199 212 213 217 220 294 299 313 336 340 350 357 371 372 378 387 476 479 480 497 756 759 773 773 782 791 796 798 811 817 824 848", "poses_and_their_eV_above_it_on_the_structures_mesh": [["Mo to 2 Mo and 2 Si", 0.0], ["Mo to 2 Mo and 2 Si", 0.06]], "structure_Å": "Mo1 0.00 0.00 1.90; F2 2.26 -0.34 4.32; P3 2.12 -0.59 2.76; F4 2.69 -2.07 2.82; F5 3.46 0.14 2.36; F6 2.03 2.49 3.16; P7 0.54 1.96 3.07; F8 0.21 2.09 4.62; F9 -0.12 3.34 2.64; F10 -2.03 -2.49 3.16; P11 -0.54 -1.95 3.08; F12 0.13 -3.34 2.66; F13 -0.21 -2.08 4.62; F14 -2.68 2.07 2.82; P15 -2.12 0.59 2.76; F16 -3.47 -0.14 2.36; F17 -2.26 0.34 4.32; Mo(s) -1.38 0.83 -0.59; Mo(s) 1.38 -0.84 -0.59; Si(s) -1.11 -1.67 0.06; Si(s) 1.11 1.67 0.05"}, "run_times": ["a search for a fragment's poses with the learned potential PET-MAD (125 atoms): 870 s on 16 vCPUs (AMD EPYC).", "relaxations with a learned potential, and not DFT (125 atoms): 38 s on one shared H100.", "rev-vdW-DF2 relaxation of a slab, 4 runs (108 to 125 atoms): 55 to 550 s each on 16 vCPUs (AMD EPYC).", "rev-vdW-DF2 single point on a slab, with a search for lower electronic states, 3 runs (108 to 125 atoms): 33 to 359 s each on 16 vCPUs (AMD EPYC).", "r²SCAN+rVV10 single point on a slab, with a search for lower electronic states, 2 runs (108 to 125 atoms): 122 to 176 s each on 16 vCPUs (AMD EPYC).", "optB88-vdW single point on a slab, with a search for lower electronic states, 2 runs (108 to 125 atoms): 48 to 67 s each on 16 vCPUs (AMD EPYC).", "RPBE single point on a slab, with a search for lower electronic states, 2 runs (108 to 125 atoms): 31 to 45 s each on 16 vCPUs (AMD EPYC).", "rev-vdW-DF2 force constants of an adsorbate by finite differences in the DFT code, 3 runs (125 atoms): 1,060 to 1,864 s each on 16 vCPUs (AMD EPYC)."]}